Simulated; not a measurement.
{"formula": "BaPt4As6", "space_group": "C2/c", "property": "Seebeck coefficient against doping and temperature", "of": {"carriers": "holes"}, "method": {"name": "Boltzmann equation at a constant relaxation time, on r²SCAN's bands with spin–orbit coupling", "program": "The DFT code and BoltzTraP2 26.3.1", "known_error": "In our tests on 18 doped crystals with gaps under 1 eV in r²SCAN, it missed 76 measured coefficients by 24 μV/K in the median, and nine in ten by under 100. Our checks add no k-points between the lines that a note describes, so a value can occasionally be off by several times what they show, above all where many bands cross near an edge, as in a supercell."}, "notes": ["The undoped values hang on the gap, and the coefficient above all on the assumption that electrons and holes have the same relaxation time. At 300 K they hold only for a perfect crystal, since a real one's defects can outnumber so few carriers.", "Each mass is that of one parabolic band with as many holes and the same conductivity or Seebeck coefficient. Those are of the holes alone, and count the undoped crystal's own among them.", "The values without an axis are for grains of all orientations side by side. In so low a symmetry the axes are the conductivity's principal ones, which are found anew at each doping and temperature.", "While one sign of carrier conducts, the coefficient depends on how the relaxation time changes with energy, and not on its length. The second set of values has scattering in proportion to the density of states, which in doped crystals missed measurements by more, nearly always falling short, and sometimes had the wrong sign.", "Doping only moves the Fermi level in the static crystal's bands, which is crude at 10²¹ per cm³. Phonon drag and polarons are left out, and whether the crystal can be so doped or so heated isn't calculated."], "caution": "Some of these results are doubtful; see the notes after them.", "values": {"net_doping_per_cm3": [1e+18, 1e+19, 1e+20, 1e+21], "seebeck_coefficient_microvolt_per_K": {"300 K": [469, 280, 139, 39], "600 K": [259, 401, 226, 78], "900 K": [-45, 190, 275, 111]}, "seebeck_coefficient_with_scattering_by_density_of_states_microvolt_per_K": {"300 K": [385, 195, 52, 0], "600 K": [21, 286, 124, 13], "900 K": [-195, -36, 169, 38]}, "seebeck_coefficient_by_axis_microvolt_per_K": {"best conducting": {"300 K": [470, 280, 138, 45], "600 K": [341, 405, 228, 82], "900 K": [-190, 255, 279, 113]}, "second": {"300 K": [476, 286, 141, 29], "600 K": [175, 403, 222, 66], "900 K": [41, 114, 268, 102]}, "third": {"300 K": [458, 270, 136, 46], "600 K": [255, 391, 229, 88], "900 K": [95, 198, 277, 120]}}, "conductivity_over_relaxation_time_1e18_per_ohm_m_s": {"300 K": [0.065, 0.64, 6.0, 41], "600 K": [0.098, 0.54, 5.1, 35], "900 K": [0.69, 0.76, 4.1, 30]}, "conductivity_over_relaxation_time_by_axis_1e18_per_ohm_m_s": {"best conducting": {"300 K": [0.078, 0.77, 7.2, 50], "600 K": [0.11, 0.66, 6.2, 44], "900 K": [0.89, 0.85, 5.0, 37]}, "second": {"300 K": [0.069, 0.69, 6.7, 44], "600 K": [0.1, 0.6, 5.7, 37], "900 K": [0.69, 0.8, 4.4, 30]}, "third": {"300 K": [0.047, 0.45, 4.0, 27], "600 K": [0.084, 0.37, 3.4, 25], "900 K": [0.5, 0.63, 2.9, 22]}}, "undoped_seebeck_coefficient_microvolt_per_K": {"300 K": -138, "600 K": -77, "900 K": -74}, "undoped_seebeck_coefficient_with_scattering_by_density_of_states_microvolt_per_K": {"300 K": -305, "600 K": -248, "900 K": -208}, "undoped_seebeck_coefficient_by_axis_microvolt_per_K": {"best conducting": {"300 K": -486, "600 K": -280, "900 K": -211}, "second": {"300 K": 50, "600 K": 33, "900 K": 10}, "third": {"300 K": 274, "600 K": 143, "900 K": 67}}, "undoped_conductivity_over_relaxation_time_1e18_per_ohm_m_s": {"300 K": 0.0004, "600 K": 0.089, "900 K": 0.7}, "undoped_conductivity_over_relaxation_time_by_axis_1e18_per_ohm_m_s": {"best conducting": {"300 K": 0.00054, "600 K": 0.12, "900 K": 0.92}, "second": {"300 K": 0.00039, "600 K": 0.087, "900 K": 0.69}, "third": {"300 K": 0.00028, "600 K": 0.063, "900 K": 0.5}}, "undoped_carriers_of_each_sign_per_cm3": {"300 K": 2600000000000000.0, "600 K": 6.5e+17, "900 K": 6.2e+18}, "fermi_level_below_the_valence_band_top_eV": {"300 K": [-0.07, -0.01, 0.09, 0.25], "600 K": [-0.2, -0.09, 0.04, 0.23], "900 K": [-0.25, -0.2, -0.03, 0.2]}, "conductivity_mass_in_electron_masses": {"300 K": [0.44, 0.44, 0.47, 0.69], "600 K": [0.52, 0.52, 0.55, 0.81], "900 K": [0.67, 0.67, 0.69, 0.95]}, "seebeck_mass_in_electron_masses": {"300 K": [0.83, 0.86, 1.2, 1.3], "600 K": [1.2, 1.2, 1.3, 1.4], "900 K": [1.3, 1.3, 1.4, 1.4]}, "highest_power_factor_over_relaxation_time_1e10_W_per_m_K2_s": {"300 K": 14, "600 K": 32, "900 K": 44}, "doping_at_that_power_factor_per_cm3": {"300 K": 3e+20, "600 K": 3e+20, "900 K": 4e+20}, "seebeck_coefficient_at_that_power_factor_microvolt_per_K": {"300 K": 97, "600 K": 150, "900 K": 169}, "with_a_coefficient_of_at_least_100_microvolt_per_K": {"highest_power_factor_over_relaxation_time_1e10_W_per_m_K2_s": {"300 K": 14}, "doping_at_that_power_factor_per_cm3": {"300 K": 2e+20}, "seebeck_coefficient_at_that_power_factor_microvolt_per_K": {"300 K": 100}}, "gap_of_these_bands_eV": 0.44}, "structure": {"cell": {"a": 8.756, "b": 8.383, "c": 12.067, "beta": 90.7}, "sites": [["Ba", "4e", 0, 0.1029, 0.25], ["Pt", "4a", 0, 0, 0], ["Pt", "4b", 0, 0.5, 0], ["Pt", "8f", 0.2144, 0.2071, 0.7503], ["As", "8f", 0.1143, 0.4787, 0.6916], ["As", "8f", 0.1319, 0.2461, 0.9458], ["As", "8f", 0.2496, 0.3722, 0.4447]], "relaxed_in": "r²SCAN", "starting_structure": "a calculated one from the Materials Project"}, "ground_state": {"method": "r²SCAN", "program": "dft", "energy_above_hull_meV_per_atom": 0, "magnetic_order": "none"}, "notes_on_the_results": {"notes": ["The undoped crystal's own electrons and holes change the coefficient by 10 μV/K or more up to 10¹⁸ per cm³ at 600 K and up to 10¹⁹ at 900 K, and the second set's often at heavier doping and lower temperature too. Those values, of which some even have their sign reversed, hang on the gap, and on giving electrons and holes the same relaxation time. r²SCAN usually makes a gap too narrow. HSE06 gives these bands a gap of 0.64 eV.", "The bands have a gap of 0.44 eV, against a gap of 0.39 eV without spin–orbit coupling.", "The sums count the calculated bands' states within 1.2 eV of the band edges, with BoltzTraP2's limit on the Fermi function's argument (fd._FD_XMAX) set to 60. For the second set, our script finds the mean squared velocity at each energy in bins of 0.005 meV, on up to eight randomly shifted k-meshes.", "BoltzTraP2 interpolated the bands from 3,658 k-points that symmetry leaves distinct, and misses further points near the edges by about 1 meV. The crystal's lattice planes lie up to 12.1 Å apart, so each k-point near a band edge was put on a line of 16 across the zone, at right angles to those planes. As a check, the sums were repeated with lines of half as many, and with a Fourier series that is smoother from one line to the next, each time with other random shifts. That changes the given tables of Seebeck coefficients and conductivities by 1% or less, with a coefficient's size taken as at least 86 μV/K and at most 500.", "The highest power factor is sought among the dopings of 10¹⁷ to 10²¹ per cm³ that give the coefficient the carriers' own sign, and leave the Fermi level within 0.5 eV of the gap. At 300 K its coefficient is under 100 μV/K in size, so the carriers' own conduction of heat would leave a poor thermoelectric.", "The remaining notes are on the crystal's structure and ground state.", "In r²SCAN, a gap as narrow as this crystal's is often half the real one, or less."]}, "run_times": {"this_property": ["r²SCAN+SOC single point with band energies, 6 runs (22 atoms, 48 k-points): from 53 s (bands at 30 k-points) to 2.2 min (bands at 92 k-points) on 16 vCPUs (AMD EPYC), summing to 9.5 min.", "r²SCAN+SOC single point with band energies, 27 runs (22 atoms, 48 k-points): from 4.2 min (bands at 120 k-points) to 11 min (bands at 119 k-points) on 16 vCPUs (Intel Xeon), summing to 2.9 h.", "BoltzTraP2, band interpolation and Boltzmann transport, 3 runs (22 atoms, 14 bands): from 30 s (1,834 irreducible k-points) to 2.1 min (3,658 irreducible k-points) on 4 vCPUs (AMD EPYC), summing to 4.1 min.", "Together these used 49 vCPU-hours."]}}